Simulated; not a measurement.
{"formula": "Pr2Re3B6", "space_group": "C2/c", "property": "plasma frequency and Fermi velocity", "method": {"name": "r²SCAN", "program": "Our DFT code and BoltzTraP2 26.3.1", "known_error": "In our tests on 28 metals, its plasma frequencies missed the measured ones by 13% in the median and were mostly too high, most of all in the magnets Fe and FeSn, at 1.7 and 2.6 times the measured."}, "notes": ["BoltzTraP2 interpolated the bands from 1568 irreducible k-points. The sums over the Fermi surface are at 300 K, without spin–orbit coupling. The plasma frequency is Drude's, unscreened. All electrons are taken to have one mean free path λ, which isn't calculated. Correlations that make electrons heavier are left out.", "The remaining notes are on the crystal's structure and ground state.", "Pr is calculated as trivalent, with its 4f electrons held in the core, so their moment and levels are left out. Its PAW file is pslibrary's, regenerated with an added f projector that was set by agreement with VASP.", "The ground state's values with spin–orbit coupling are our DFT code's without it, plus the changes that VASP finds in r²SCAN, since our DFT code can't add it with our PAW files that hold 4f electrons in the core."], "structure": {"cell": {"a": 6.809, "b": 10.669, "c": 7.624, "beta": 91.01}, "sites": [["Pr", "8f", 0.2334, 0.1746, 0.1735], ["Re", "4e", 0, 0.917, 0.25], ["Re", "8f", 0.103, 0.4079, 0.4124], ["B", "8f", 0.1054, 0.045, 0.4673], ["B", "8f", 0.1289, 0.2132, 0.5204], ["B", "8f", 0.1965, 0.455, 0.1325]], "relaxed_in": "r²SCAN", "starting_structure": "a measured one from the Crystallography Open Database"}, "values": {"plasma_frequency_eV": 2.29, "rms_fermi_velocity_1e5_m_per_s": 2.52, "resistivity_times_mean_free_path_1e-16_ohm_m2": 25.8, "lowest_plasma_frequency_eV": 1.82, "highest_plasma_frequency_eV": 2.8, "resistivity_times_mean_free_path_along_best_axis_1e-16_ohm_m2": 18.3, "resistivity_times_mean_free_path_along_worst_axis_1e-16_ohm_m2": 38.9}, "ground_state": {"method": "r²SCAN", "program": "our DFT code", "energy_above_hull_meV_per_atom": 8, "magnetic_order_without_4f_moments": "none"}, "notes_on_the_results": {"notes": ["The plasma frequency is 2.80 eV at 10° from [10−1], 2.15 at 16° from [101] and 1.82 along b, with a root mean square of 2.29. On their own k-mesh, these sums have 0.40 states per eV and atom at the Fermi level.", "The resistivity times λ is 18.3 × 10⁻¹⁶ Ω m² at 13° from [10−1], 27.9 at 19° from [101] and 38.9 along b, with a harmonic mean of 25.8."]}, "run_times": {"this_property": ["Our DFT code, r²SCAN single point with band energies, 8 runs (22 atoms, 180 k-points): from 14 s (bands at 84 k-points) to 85 s (bands at 784 k-points) on 16 vCPUs (AMD EPYC), summing to 5.2 min.", "BoltzTraP2, band interpolation and Boltzmann transport, 4 runs (22 atoms, 7 bands): from 3 s (215 irreducible k-points) to 13 s (1,568 irreducible k-points) on 4 vCPUs (AMD EPYC), summing to 26 s.", "Together these used 85 vCPU-minutes."]}}